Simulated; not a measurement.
{"formula": "Hf3Ni8Ga", "space_group": "R3m", "property": "magnetic moments under pressure", "method": {"name": "r²SCAN, from cells of slightly less and more volume with the shape and atoms relaxed, at 0 K", "program": "dft", "known_error": "In our tests of r²SCAN on three strongly magnetic metals, the net moment's fall with pressure was within 12% of the measured one in two of them, but three times too small in YFe₂, and in 29 crystals whose d ln m/d ln V was 1 or more, another meta-GGA found no magnetic order in half, and typically differed by a factor of two in the rest."}, "notes": ["The values leave out spin–orbit coupling."], "caution": "The crystal's structure or ground state is in some doubt; see the notes after the results.", "values": {"log_moment_slope_with_log_volume": null, "hydrostatic_bulk_modulus_GPa": 190}, "structure": {"cell": {"a": 4.802, "c": 23.527}, "sites": [["Hf", "3a", 0, 0, 0], ["Hf", "3a", 0, 0, 0.1273], ["Hf", "3a", 0, 0, 0.5137], ["Ni", "3a", 0, 0, 0.3174], ["Ni", "3a", 0, 0, 0.8182], ["Ni", "9b", 0.1656, 0.8344, 0.4021], ["Ni", "9b", 0.1684, 0.8316, 0.9009], ["Ga", "3a", 0, 0, 0.6386]], "relaxed_in": "r²SCAN", "starting_structure": "a guess, made by putting other elements into a known structure and scaling its cell"}, "ground_state": {"method": "r²SCAN", "program": "dft", "energy_above_hull_meV_per_atom": 75, "magnetic_order": "ferromagnetic", "kind_of_order_is_decided_in_this_method": false}, "notes_on_the_results": {"notes": ["With 2% less and more volume (steps of 0.02 in ln V), and the shape and atoms relaxed, in the same magnetic order, the pressure changes by +3.98 and −3.64 GPa, which is a bulk modulus of 190 GPa. Each 1% of volume changes a by 0.33% and c by 0.33%.", "The moments are too weak for a slope, at 0.045 μB per atom. From the squeezed cell to the stretched one, the integral of the spin density's size is 0.040, 0.045 and 0.051 μB per atom.", "The remaining notes are on the crystal's structure and ground state.", "The magnetic order is undecided, since the lowest states are too close to rank with confidence. DFT often gives a metal weak moments that the real one lacks, so this one's may not be real."]}, "run_times": {"this_property": ["r²SCAN relaxation in a fixed cell, 5 runs (12 atoms, 500 k-points, spin-polarised): from 52 s (2 steps) to 2.1 min (4 steps) on 16 vCPUs, summing to 7.4 min."]}}